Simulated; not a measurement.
{"material": "amorphous Dy₀.₆Al₀.₄O₀.₉₁N₀.₃₉ on monolayer MoSe₂", "family": "amorphous insulators on monolayer channels", "design": {"channel": "MoSe2", "host": "Dy", "guest": "Al", "share": 0.4, "nitrogen": 0.3}, "what": "one periodic stack of amorphous Dy₀.₆Al₀.₄O₀.₉₁N₀.₃₉ and monolayer MoSe₂, with two interfaces", "formula": "Al23Dy34Mo12H8N23O55Se24", "method": "A stack is periodic, with one perfect trigonal prismatic sheet of 12 formula units between the two faces of a film of the insulator. The film was melted and quenched alone by the learned potential PET-MAD, with every mass set to 25 u, and four hydrogens on each face, which extra anions balance (two H₂O in an oxide). Restraints kept it within 21 Å, the anions apart, and each hydrogen on an anion near its face. That potential, with D3's dispersion, laid the sheet on the film and set the stack's height. Then r²SCAN+rVV10 relaxed its atoms for up to about eight steps at Γ, and r²SCAN at one other k-point lined up the sheet and the film's middle by the potentials at their atoms. The insulator's edges are medians over 6 cells of the glass alone, which PET-MAD quenched and r²SCAN relaxed. They are from PBE0 with 1/ε∞ of exact exchange, in one snapshot of PET-MAD's zero-point and 300 K vibrations. The sheet is cut from the 2H crystal, as r²SCAN+rVV10 relaxes that. Its edges are the free sheet's in HSE06, each moved as spin–orbit coupling moves r²SCAN's. The code is our DFT code, but for the crystal, the spin–orbit shifts and the glass's ε∞, which are VASP's.", "check_against_measurements": {"summary": "This method failed its check, against 20 barriers for holes by photoemission on MoS₂ and WS₂ of one or more layers. A change of insulator was 1.31 eV off (root mean square), where 0.5 was allowed and predicting no change gives 1.28. The values were 1.0 eV off, and the worst, one each of TiO₂ and ZnO, 2.5 eV. Three changes of channel on silica were 0.95 eV off, against 0.57. Six conduction edges by internal photoemission were from 0.4 eV too low to 1.4 eV too high. These figures are from before hydrogen was tethered to the anions in the melt. The channel's gap, which the barrier for electrons subtracts, is unchecked, as are the density, the permittivity and the bonds.", "properties": {}}, "known_limit": "Where our DFT code holds a lanthanide's 4f shell in the core, it uses pslibrary's PAW files with an added f projector. That projector was set by agreement with VASP, so a repeat in VASP isn't wholly independent.", "caveats": ["The barriers rest on the dipoles of the film's faces, which the potential and the assumed amount of hydrogen set, and the standard errors leave that out. The potential feels no long-range field, and nothing keeps a film unpolarised. So a stack's barriers are for the film's middle, between faces whose own can differ by 2 eV. An insulator that is grown on a sheet may meet it quite differently, and its screening of the sheet's gap isn't included.", "A stack has a gap if r²SCAN gives it over 0.3 eV at its one k-point. The others are averaged in, and the mean is unsound if they are the majority.", "The learned potential treated Dy as Y. DFT has Dy with its 4f shell in the core, so the edges leave out any 4f levels.", "By our own rule, a cell is partly crystallised if its cations' strongest Bragg peak is over half a perfect crystal's. Glassy ones have 0.15 to 0.4 of it, and some lie between.", "The hybrid's gaps of these glasses can miss those of real films by about 2 eV either way. Silica's is 9.9 eV against a measured 8.9 (Afanas'ev and Stesmans, 2000).", "The quick quench leaves defects in some films, such as molecules of water, or silicon with under four anions."], "this_stack": {"electron_barrier_ev": 2.157, "hole_barrier_ev": 0.145, "r2scan_gap_at_one_k_point_ev": 0.278}, "mean_of_all_stacks": {"electron_barrier_ev": 2.353, "hole_barrier_ev": -0.049, "percent_with_a_gap": 68.75}, "partly_crystallised": false, "strongest_bragg_peak_of_the_cations": 0.212, "closest_pair_across_without_hydrogen": {"atoms": "Se–Al", "angstrom": 2.63}, "hydrogens_on_no_anion": 0, "oxygens_with_two_or_more_hydrogens": 0, "quench_ps": 14.7, "structure_from_learned_potential": {"lattice_angstrom": [[11.46, 0.0, 0.0], [-5.73, 9.924, 0.0], [0.0, 0.0, 26.111]], "sites_fractional": [["Mo", 0.2128, 0.6771, 0.07], ["Se", 0.8797, 0.3434, 0.0051], ["Se", 0.8781, 0.3429, 0.1322], ["Mo", 0.3778, 0.0088, 0.0683], ["Se", 0.0484, 0.6756, 0.0052], ["Se", 0.045, 0.6779, 0.1324], ["Mo", 0.2117, 0.1768, 0.0674], ["Se", 0.8801, 0.8458, 0.0045], ["Se", 0.8805, 0.8466, 0.1286], ["Mo", 0.3808, 0.5094, 0.0679], ["Se", 0.0453, 0.1784, 0.004], ["Se", 0.0443, 0.1744, 0.1314], ["Mo", 0.5451, 0.8445, 0.0683], ["Se", 0.2103, 0.5092, 0.007], ["Se", 0.2147, 0.5059, 0.1317], ["Mo", 0.5438, 0.3419, 0.0676], ["Se", 0.2128, 0.0098, 0.004], ["Se", 0.2108, 0.0099, 0.1312], ["Mo", 0.7122, 0.6774, 0.067], ["Se", 0.379, 0.3437, 0.0036], ["Se", 0.3786, 0.3422, 0.1311], ["Mo", 0.8777, 0.013, 0.067], ["Se", 0.5461, 0.6785, 0.0051], ["Se", 0.5476, 0.6779, 0.1307], ["Mo", 0.7118, 0.1764, 0.0681], ["Se", 0.3767, 0.8409, 0.0055], ["Se", 0.3795, 0.8446, 0.1327], ["Mo", 0.8811, 0.5103, 0.0685], ["Se", 0.5442, 0.1752, 0.0047], ["Se", 0.5446, 0.1767, 0.131], ["Mo", 0.0477, 0.8432, 0.0672], ["Se", 0.7135, 0.5088, 0.0052], ["Se", 0.7114, 0.51, 0.1304], ["Mo", 0.0441, 0.3408, 0.069], ["Se", 0.7098, 0.0102, 0.0039], ["Se", 0.712, 0.0106, 0.1316], ["N", 0.3188, 0.0229, 0.4566], ["Al", 0.6829, 0.8808, 0.4917], ["O", 0.3295, 0.8102, 0.6603], ["N", 0.8794, 0.5063, 0.8119], ["O", 0.6443, 0.8841, 0.5718], ["Dy", 0.7496, 0.9288, 0.7854], ["O", 0.3325, 0.4981, 0.4435], ["O", 0.9187, 0.7005, 0.898], ["Dy", 0.278, 0.4012, 0.7247], ["N", 0.5647, 0.2482, 0.5303], ["Dy", 0.8103, 0.802, 0.8862], ["O", 0.379, 0.3903, 0.3557], ["O", 0.2213, 0.9895, 0.8004], ["Dy", 0.7154, 0.5443, 0.7664], ["O", 0.9091, 0.7749, 0.3448], ["Al", 0.8136, 0.9372, 0.5875], ["Dy", 0.5902, 0.626, 0.2992], ["Dy", 0.4365, 0.7374, 0.7336], ["O", 0.8962, 0.0074, 0.8545], ["O", 0.0925, 0.3912, 0.5725], ["O", 0.698, 0.8393, 0.3206], ["N", 0.6465, 0.3328, 0.7268], ["N", 0.2206, 0.0393, 0.3603], ["O", 0.8626, 0.5575, 0.4174], ["Dy", 0.2067, 0.2058, 0.319], ["N", 0.1385, 0.2466, 0.6601], ["O", 0.7592, 0.1113, 0.7585], ["N", 0.359, 0.5928, 0.896], ["O", 0.4325, 0.5838, 0.2439], ["O", 0.7796, 0.5193, 0.5235], ["Dy", 0.6943, 0.2783, 0.327], ["Dy", 0.7287, 0.2625, 0.7936], ["Al", 0.1578, 0.9461, 0.4216], ["Dy", 0.4326, 0.2393, 0.7799], ["O", 0.3422, 0.1499, 0.7033], ["Dy", 0.5311, 0.2408, 0.6563], ["N", 0.7725, 0.7062, 0.2385], ["N", 0.1901, 0.5484, 0.2554], ["Dy", 0.0462, 0.8156, 0.5943], ["O", 0.0063, 0.936, 0.4448], ["Al", 0.3085, 0.4944, 0.3773], ["N", 0.3591, 0.7661, 0.5577], ["N", 0.6034, 0.5067, 0.4419], ["Al", 0.3587, 0.673, 0.2797], ["O", 0.1181, 0.5454, 0.4818], ["O", 0.7607, 0.3525, 0.6076], ["N", 0.498, 0.5326, 0.7378], ["Dy", 0.7487, 0.4886, 0.8849], ["Al", 0.4813, 0.5307, 0.4766], ["Al", 0.8446, 0.597, 0.3496], ["Dy", 0.1245, 0.8273, 0.3198], ["Dy", 0.8738, 0.934, 0.3703], ["O", 0.8454, 0.9143, 0.5199], ["Al", 0.9975, 0.0496, 0.4918], ["Al", 0.0668, 0.2265, 0.5946], ["O", 0.9743, 0.1714, 0.4573], ["Dy", 0.6199, 0.6466, 0.664], ["O", 0.5251, 0.06, 0.6205], ["Dy", 0.0547, 0.5623, 0.4048], ["O", 0.278, 0.5818, 0.7988], ["O", 0.6529, 0.8224, 0.7089], ["O", 0.1433, 0.7824, 0.4076], ["Dy", 0.1647, 0.3671, 0.4954], ["O", 0.0211, 0.7284, 0.5152], ["Al", 0.0312, 0.4888, 0.284], ["Al", 0.2654, 0.4522, 0.2312], ["O", 0.7282, 0.2847, 0.8833], ["N", 0.2822, 0.8119, 0.8632], ["Dy", 0.9308, 0.8408, 0.7112], ["Al", 0.5396, 0.4171, 0.3806], ["Al", 0.9577, 0.269, 0.3523], ["O", 0.4754, 0.0205, 0.3502], ["O", 0.3854, 0.4072, 0.5253], ["Dy", 0.2459, 0.8992, 0.7133], ["Dy", 0.2445, 0.8127, 0.4984], ["O", 0.3517, 0.246, 0.6115], ["O", 0.4613, 0.8486, 0.2774], ["O", 0.8349, 0.3034, 0.5011], ["Dy", 0.0822, 0.5442, 0.7635], ["O", 0.5288, 0.7681, 0.8181], ["O", 0.2694, 0.9304, 0.2639], ["Dy", 0.332, 0.144, 0.5303], ["O", 0.5737, 0.4089, 0.8271], ["N", 0.1199, 0.1592, 0.5385], ["Al", 0.2184, 0.1414, 0.6576], ["Dy", 0.9108, 0.166, 0.6966], ["O", 0.2242, 0.2925, 0.2465], ["Dy", 0.8337, 0.6883, 0.4714], ["Al", 0.3622, 0.7118, 0.8459], ["Al", 0.4199, 0.4224, 0.5919], ["Dy", 0.966, 0.5003, 0.5404], ["O", 0.8521, 0.8319, 0.622], ["Al", 0.6651, 0.4018, 0.5663], ["N", 0.0573, 0.7163, 0.7337], ["N", 0.6704, 0.4813, 0.3289], ["Al", 0.4907, 0.7244, 0.564], ["O", 0.9511, 0.3748, 0.7152], ["O", 0.2389, 0.5598, 0.7018], ["Dy", 0.679, 0.3493, 0.4589], ["N", 0.9613, 0.038, 0.7422], ["O", 0.5592, 0.6996, 0.5042], ["O", 0.5298, 0.2558, 0.3903], ["Al", 0.8257, 0.1828, 0.4551], ["Dy", 0.4665, 0.5304, 0.8323], ["N", 0.8118, 0.2475, 0.3926], ["Dy", 0.021, 0.7396, 0.8234], ["O", 0.8816, 0.1112, 0.6055], ["Al", 0.3915, 0.0851, 0.391], ["O", 0.7897, 0.6233, 0.6887], ["O", 0.6901, 0.0407, 0.4876], ["N", 0.8534, 0.7757, 0.7974], ["Al", 0.3782, 0.9048, 0.6018], ["N", 0.2565, 0.9418, 0.5685], ["O", 0.1191, 0.9607, 0.6613], ["O", 0.635, 0.6108, 0.8872], ["O", 0.2684, 0.2923, 0.7979], ["O", 0.5868, 0.4556, 0.6102], ["O", 0.124, 0.4131, 0.3709], ["O", 0.7076, 0.8694, 0.4248], ["O", 0.5016, 0.1184, 0.8188], ["N", 0.4318, 0.5837, 0.6115], ["O", 0.9974, 0.1411, 0.3411], ["O", 0.907, 0.3207, 0.2949], ["O", 0.5665, 0.1435, 0.2612], ["O", 0.0304, 0.6122, 0.6138], ["Dy", 0.2316, 0.5978, 0.6219], ["Al", 0.4307, 0.982, 0.2819], ["N", 0.9914, 0.5923, 0.3221], ["N", 0.4084, 0.6529, 0.3461], ["Dy", 0.081, 0.0822, 0.8096], ["O", 0.377, 0.8728, 0.7669], ["Dy", 0.6812, 0.1421, 0.5613], ["Dy", 0.5509, 0.8628, 0.3622], ["Al", 0.3579, 0.9585, 0.8201], ["Dy", 0.8681, 0.487, 0.6747], ["H", 0.8525, 0.7654, 0.2614], ["H", 0.7908, 0.6372, 0.2214], ["H", 0.5737, 0.165, 0.225], ["H", 0.7712, 0.7664, 0.2102], ["H", 0.6513, 0.2059, 0.897], ["H", 0.2657, 0.5271, 0.9096], ["H", 0.2715, 0.8179, 0.9016], ["H", 0.4219, 0.6272, 0.9266]]}, "structure_after_r2scan": {"lattice_angstrom": [[11.46, 0.0, 0.0], [-5.73, 9.924, 0.0], [0.0, 0.0, 26.111]], "sites_fractional": [["Mo", 0.2448, 0.6553, 0.0704], ["Se", 0.9124, 0.3199, 0.0052], ["Se", 0.9103, 0.3212, 0.1334], ["Mo", 0.4112, 0.9871, 0.0692], ["Se", 0.081, 0.6539, 0.0044], ["Se", 0.0778, 0.6558, 0.1329], ["Mo", 0.245, 0.1545, 0.0687], ["Se", 0.9126, 0.8239, 0.0042], ["Se", 0.915, 0.8225, 0.1304], ["Mo", 0.4145, 0.4867, 0.0693], ["Se", 0.0783, 0.1552, 0.005], ["Se", 0.0777, 0.1512, 0.1333], ["Mo", 0.5775, 0.8207, 0.0694], ["Se", 0.2427, 0.4848, 0.0082], ["Se", 0.2461, 0.485, 0.1324], ["Mo", 0.5778, 0.3205, 0.0684], ["Se", 0.2468, 0.9888, 0.0044], ["Se", 0.2439, 0.9871, 0.1323], ["Mo", 0.746, 0.656, 0.0676], ["Se", 0.4118, 0.3211, 0.0045], ["Se", 0.4124, 0.3193, 0.1329], ["Mo", 0.912, 0.9889, 0.0685], ["Se", 0.5779, 0.6552, 0.0051], ["Se", 0.5808, 0.6549, 0.1321], ["Mo", 0.7452, 0.1549, 0.069], ["Se", 0.4103, 0.82, 0.0059], ["Se", 0.412, 0.8217, 0.1338], ["Mo", 0.9141, 0.4883, 0.0686], ["Se", 0.5779, 0.153, 0.0052], ["Se", 0.5781, 0.1549, 0.1322], ["Mo", 0.0798, 0.8209, 0.0674], ["Se", 0.746, 0.4875, 0.005], ["Se", 0.7461, 0.4889, 0.1315], ["Mo", 0.0754, 0.3171, 0.0704], ["Se", 0.7437, 0.9874, 0.005], ["Se", 0.7452, 0.9877, 0.1327], ["N", 0.3071, 0.0283, 0.4568], ["Al", 0.6722, 0.8863, 0.492], ["O", 0.3179, 0.813, 0.6594], ["N", 0.8716, 0.5108, 0.8106], ["O", 0.6343, 0.8909, 0.5707], ["Dy", 0.7454, 0.9364, 0.7864], ["O", 0.3214, 0.5038, 0.4423], ["O", 0.9136, 0.7, 0.898], ["Dy", 0.2694, 0.4054, 0.7256], ["N", 0.5527, 0.2506, 0.5304], ["Dy", 0.8046, 0.801, 0.8832], ["O", 0.3705, 0.3981, 0.3548], ["O", 0.2211, 0.0001, 0.799], ["Dy", 0.703, 0.5492, 0.765], ["O", 0.9023, 0.7841, 0.3427], ["Al", 0.8032, 0.942, 0.5874], ["Dy", 0.5826, 0.6345, 0.3011], ["Dy", 0.4338, 0.7415, 0.7329], ["O", 0.8912, 0.0105, 0.8551], ["O", 0.0819, 0.3959, 0.572], ["O", 0.6918, 0.8471, 0.3219], ["N", 0.6412, 0.338, 0.7249], ["N", 0.2091, 0.045, 0.3602], ["O", 0.8534, 0.5683, 0.4172], ["Dy", 0.1984, 0.2135, 0.3193], ["N", 0.1294, 0.2541, 0.6601], ["O", 0.7553, 0.1171, 0.7591], ["N", 0.3574, 0.6014, 0.8966], ["O", 0.4304, 0.5945, 0.2428], ["O", 0.7669, 0.5209, 0.523], ["Dy", 0.6962, 0.2972, 0.3265], ["Dy", 0.7229, 0.2691, 0.7917], ["Al", 0.1467, 0.9514, 0.4217], ["Dy", 0.4231, 0.239, 0.7797], ["O", 0.3333, 0.1568, 0.7027], ["Dy", 0.5191, 0.2448, 0.655], ["N", 0.7641, 0.7299, 0.2403], ["N", 0.1869, 0.5577, 0.2539], ["Dy", 0.0329, 0.814, 0.5961], ["O", 0.9942, 0.9385, 0.4449], ["Al", 0.2995, 0.5025, 0.3763], ["N", 0.3482, 0.7703, 0.5568], ["N", 0.5921, 0.5117, 0.4412], ["Al", 0.3565, 0.6847, 0.2779], ["O", 0.1058, 0.5485, 0.482], ["O", 0.7531, 0.3561, 0.6064], ["N", 0.4915, 0.539, 0.7371], ["Dy", 0.7416, 0.4891, 0.8818], ["Al", 0.4698, 0.5366, 0.476], ["Al", 0.8369, 0.6068, 0.3497], ["Dy", 0.117, 0.8328, 0.3207], ["Dy", 0.8679, 0.9425, 0.3712], ["O", 0.8347, 0.9189, 0.5197], ["Al", 0.9867, 0.0537, 0.4918], ["Al", 0.0565, 0.2321, 0.5946], ["O", 0.964, 0.1753, 0.4565], ["Dy", 0.6153, 0.6532, 0.6624], ["O", 0.5122, 0.0636, 0.6194], ["Dy", 0.0422, 0.567, 0.4056], ["O", 0.2738, 0.5828, 0.7989], ["O", 0.6532, 0.8281, 0.7097], ["O", 0.1334, 0.7874, 0.4069], ["Dy", 0.1545, 0.3729, 0.4953], ["O", 0.0065, 0.7292, 0.5163], ["Al", 0.0292, 0.4966, 0.2849], ["Al", 0.2635, 0.4609, 0.2318], ["O", 0.7139, 0.2838, 0.8829], ["N", 0.2761, 0.8147, 0.8615], ["Dy", 0.9225, 0.847, 0.7113], ["Al", 0.5299, 0.4219, 0.3802], ["Al", 0.9492, 0.2752, 0.3513], ["O", 0.4572, 0.0152, 0.3524], ["O", 0.3731, 0.4146, 0.5249], ["Dy", 0.2392, 0.9058, 0.7124], ["Dy", 0.229, 0.8154, 0.4992], ["O", 0.341, 0.2519, 0.6113], ["O", 0.4623, 0.8598, 0.2763], ["O", 0.8234, 0.3079, 0.5001], ["Dy", 0.0798, 0.5526, 0.7623], ["O", 0.5241, 0.7723, 0.8168], ["O", 0.2624, 0.9308, 0.2637], ["Dy", 0.3183, 0.1452, 0.5313], ["O", 0.5661, 0.4089, 0.8257], ["N", 0.109, 0.1632, 0.5388], ["Al", 0.2077, 0.1472, 0.6575], ["Dy", 0.9042, 0.1706, 0.6968], ["O", 0.2232, 0.3004, 0.2453], ["Dy", 0.82, 0.6919, 0.4729], ["Al", 0.3589, 0.7166, 0.8448], ["Al", 0.4106, 0.4283, 0.5913], ["Dy", 0.9543, 0.5028, 0.5413], ["O", 0.8393, 0.835, 0.6222], ["Al", 0.6546, 0.4042, 0.5664], ["N", 0.052, 0.7238, 0.7337], ["N", 0.6629, 0.4903, 0.3291], ["Al", 0.4803, 0.7294, 0.5638], ["O", 0.9465, 0.38, 0.7161], ["O", 0.2348, 0.5667, 0.7023], ["Dy", 0.6662, 0.353, 0.4595], ["N", 0.9588, 0.0456, 0.7435], ["O", 0.5493, 0.7049, 0.5038], ["O", 0.5213, 0.2605, 0.3888], ["Al", 0.8162, 0.1888, 0.4544], ["Dy", 0.4557, 0.5296, 0.8309], ["N", 0.805, 0.2557, 0.3917], ["Dy", 0.0131, 0.7399, 0.8223], ["O", 0.8712, 0.1158, 0.6057], ["Al", 0.3809, 0.0899, 0.3914], ["O", 0.7837, 0.6278, 0.6883], ["O", 0.6799, 0.0465, 0.4865], ["N", 0.8468, 0.7777, 0.7984], ["Al", 0.3664, 0.9076, 0.6012], ["N", 0.2419, 0.943, 0.5687], ["O", 0.1092, 0.9663, 0.6613], ["O", 0.6271, 0.6107, 0.8851], ["O", 0.2647, 0.2988, 0.7992], ["O", 0.5771, 0.4591, 0.6099], ["O", 0.1155, 0.4222, 0.3679], ["O", 0.6983, 0.8743, 0.4249], ["O", 0.4973, 0.1215, 0.8184], ["N", 0.4244, 0.5904, 0.6117], ["O", 0.9897, 0.1478, 0.34], ["O", 0.9014, 0.3282, 0.2935], ["O", 0.5576, 0.1531, 0.2652], ["O", 0.0205, 0.6145, 0.6145], ["Dy", 0.2213, 0.6013, 0.6224], ["Al", 0.4236, 0.9871, 0.2838], ["N", 0.9801, 0.5958, 0.3217], ["N", 0.4009, 0.6614, 0.3448], ["Dy", 0.0769, 0.0876, 0.8108], ["O", 0.3693, 0.8747, 0.7657], ["Dy", 0.6708, 0.1455, 0.5611], ["Dy", 0.545, 0.8706, 0.3632], ["Al", 0.3524, 0.9616, 0.8187], ["Dy", 0.8548, 0.485, 0.6755], ["H", 0.8414, 0.7708, 0.2661], ["H", 0.7819, 0.6733, 0.215], ["H", 0.5715, 0.1718, 0.2289], ["H", 0.7651, 0.8073, 0.221], ["H", 0.627, 0.2044, 0.888], ["H", 0.2635, 0.5398, 0.9104], ["H", 0.2592, 0.8175, 0.8996], ["H", 0.4215, 0.6349, 0.9268]]}, "definitions": "The barrier for holes is the channel's valence edge less the insulator's, and that for electrons is the insulator's conduction edge less the channel's. By our own rule, the glass's valence edge passes over one filled level for every 20 anions, which in oxides usually puts it 0.2 to 0.7 eV under the highest, and with nitrogen can put it further. Its conduction edge passes over up to as many empty levels that are spread over fewer than ten atoms.", "run_times": ["r²SCAN and HSE06 on the channel in our DFT code, 2 runs (3 to 12 atoms): 10 to 58 s each on 16 vCPUs (AMD EPYC).", "melt, quench and vibrations of the glass with PET-MAD, 6 runs (108 atoms): 2,510 to 3,052 s each on 4 vCPUs (AMD EPYC).", "r²SCAN relaxation of the glass in our DFT code, 6 runs (108 atoms): 122 to 283 s each on 16 vCPUs (AMD EPYC).", "levels of the glass in our DFT code, once with HSE06 and twice with dielectric-dependent PBE0, 6 runs (108 atoms): 215 to 711 s each on 16 vCPUs (AMD EPYC, Intel Xeon).", "melt and quench of the film with PET-MAD, 16 runs (143 atoms): 2,087 to 2,747 s each on 4 vCPUs (AMD EPYC).", "relaxation of the sheet on the film with PET-MAD and D3, 16 runs (179 atoms): 453 to 645 s each on 4 vCPUs (AMD EPYC).", "r²SCAN+rVV10 relaxation of the stack in our DFT code, 16 runs (179 atoms): 103 to 230 s each on 16 vCPUs (AMD EPYC, Intel Xeon)."]}